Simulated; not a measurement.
{"title": "A matched pair for the selective deposition of Ni: NiCp₂, with no inhibitor, on TiN(100) and on SiO₂", "precursor": "NiCp₂ [bis(cyclopentadienyl)nickel]", "co-reactant": "H₂ [hydrogen]", "series": ["Selective deposition: NiCp₂ [bis(cyclopentadienyl)nickel], with no inhibitor, on two surfaces. The first is each member in turn, and the second is amorphous SiO₂ with 4.1 OH per nm²", "Selective deposition: each precursor, with no inhibitor, on two surfaces. The first is bare TiN(100), and the second is amorphous SiO₂ with 4.1 OH per nm²"], "method": "Plane-wave PAW DFT, on periodic slabs. Learned potentials quenched any glass and proposed the poses and paths, and r²SCAN+rVV10 refined the lowest, so it gives the structures, bond lengths and charges. The other functionals' energies are single points on those structures, with hybrids only where the slab has a gap. A lower pose or path may exist, and only a few sorts of first reaction were searched.", "known_errors": "Such calculations failed our test of whether they predict a measured selectivity. A kinetic rule, which we fixed beforehand, turned their energies into a call of growth on one surface, on the other, or with no selectivity. It was right for 22 of 50 published cases (44%), where always saying “no selectivity” is right for 25. Of the 25 selective cases it got 6 and had 3 backwards, and it called 9 of the other 25 selective. Where all the functionals agreed it was right for 19 of 38. On 24 further cases it got 11, as does that same guess. This tests the slabs, the energies and that rule together, and says nothing of any one energy's accuracy. The simpler comparisons of rates that are given here weren't tested themselves, and neither they nor the methods' agreement should be read as a forecast of whether or where a film grows. Each surface is one small, ideal patch, which is taken to stay as it is. A rate is that of the most reactive site that was found, however scarce, so a face with few such sites can seem as reactive as one with many. Steps, grain boundaries, dirt, later reactions, the precursor's decomposition in the gas and the growth of nuclei are left out, so a ratio of first steps' rates isn't a film's selectivity. This method's transition states missed our check against measurements: r²SCAN+rVV10 put 18 of 19, mostly of small molecules on silicon and metals, lower against the gas than experiments do, and was off by 0.38 eV on average (76% of their mean size, or 3.7 decades in a rate at 250 °C), and rev-vdW-DF2 by 0.30 eV (59%). A second check judged r²SCAN+rVV10's mean errors by pass marks that we fixed beforehand. Its measurements are mostly of small molecules, and its desorptions mostly of weakly bound ones, near 200 K. The 55 free-energy barriers to desorption from metals were 22% off, mostly too high, which passes, but is no better than guessing one value for all (rev-vdW-DF2 was 30% off, mostly too low, and misses). Without Au and Ag r²SCAN+rVV10's error is 32%, which would miss. The 31 on bare oxides and graphite were 18% off, which passes (rev-vdW-DF2 was 29% off, and misses). The 20 prefactors of desorption were 1.5 decades off, mostly too high, which only just passes, but is no better than guessing one value for all. The 16 free-energy barriers to a first reaction on metals were 26% off, mostly too low, which misses (rev-vdW-DF2 was 26% off, mostly too low, and misses). The 14 free-energy barriers to a layer's decomposition on metals were 51% off, mostly too high, which misses, and is no better than guessing one value for all (rev-vdW-DF2 was 50% off, and misses). The worst was four times too high, in a perfect layer that left its fragments no free site, and 3 more layers gave no value. The 10 chances that a precursor reacts at a collision were 4.2 decades off, too high in 8, which misses, and is no better than guessing one value for all (rev-vdW-DF2 was 4.0 decades off, too high in 8, and misses). About half of those references are our estimates from the dose that saturates a face, whereas the calculation is for its best site. The 12 chances that H₂ or CH₄ reacts at a collision with a metal were 1.6 decades off, too high in 12, which passes (rev-vdW-DF2 was 1.0 decades off, too high in 10, and passes). The 43 full layers' densities were 27% off, which misses. On metals the outcome was right for 42 of 43 molecules that react on heating, and 18 of 27 that leave whole, which misses. Another 5 of its slowest cases hadn't ended. No rate was checked for a precursor of Mo, Ru or Hf, on a native oxide, or for any precursor on a layer. The SiO₂ slab isn't in its lowest form. The values here count from the slab as it was prepared, unless they say otherwise.", "definitions": "Energies are electronic ones, in eV, with no zero-point term. A binding energy, a top and a reaction energy count from the surface and the molecule apart, and are negative where they lie lower. A reaction's top is its highest saddle, or what stands in for one, and its products may lie higher still. Its barrier is that top above the whole molecule's bound state, as it's given. No barrier was searched between that state and the gas or a path's start, so the desorption barrier is taken as the binding's size. A reaction's values are those of the site where its path was followed, and its product may lie lower at another. A table of the fastest reaction's rates takes each method's own fastest at each temperature. A star marks what is bound to the surface, and ·H a molecule or ligand that has taken up a hydrogen.", "rates": {"about": "Rates are by transition-state theory, from each named method's energies on r²SCAN+rVV10's structures, with a value for each temperature. The spread is the range of the methods' logarithms. rev-vdW-DF2 and optB88-vdW are close kin, so their agreement shows little. Gases are ideal, with their translation, rigid rotation, symmetry number and spin. Calculated vibrations are r²SCAN+rVV10's harmonic ones, of the whole molecule and of the surface's light atoms that it engages. A small imaginary one counts as real, and any under 50 cm⁻¹ is raised to that. Estimated vibrations come from a rule of ours, which turns a gas's rigid motions into soft vibrations and is fitted to calculated ones, so their prefactors are only typical ones. On 919 calculated states, most of them outside that fit, it misses the free energy's thermal part by 12% on average (about 13-fold in a rate at 280 °C), and by far more with bulky ligands, so it's shifted to match a like calculated state where there is one. Every site is taken to cover 0.2 nm², to match the calculated one, to ignore its neighbours and to trap each molecule that strikes it while it's empty. Desorption follows from that by detailed balance. “At once” marks a constant over kT/h, about 10¹³ s⁻¹, where this theory fails and no spread is given. A reaction's rate is how fast an unreacted site is converted for good, if that were its only reaction. A product can fall back until its by-product leaves, or until a further step uses it up, which is assumed to take a second. Only the time that a site spends unreacted is counted, so a rate can exceed that step's. An H atom that splits off an arriving molecule on a metal is assumed not to return. The rate includes the wait for a molecule, so it can't exceed the collisions, and methods that all reach that limit may still differ on the barrier. Tunnelling, other conformers and a weakly bound molecule's free gliding are left out, so the spread isn't the whole error. These are single steps on an ideal face, and not rates of growth.", "celsius": [150, 250, 350], "pressures_Pa": {"precursor": 10, "co-reactant": 100}}, "surfaces": {"TiN(100)": {"is": "bare TiN(100)", "work_function_eV": {"r²SCAN+rVV10": 2.79}}, "SiO₂": {"is": "amorphous SiO₂ with 4.1 OH per nm²", "note": "This is one patch of 1.5 nm² of one glass, whose sites differ from each other and from other patches'. It has strained small rings, and hollows about 5 Å deep.", "slab's_band_edges_from_the_vacuum_eV": {"r²SCAN+rVV10": {"highest_filled": -8.15, "lowest_empty": -1.93}, "HSE06-D3(BJ)": {"highest_filled": -9.09, "lowest_empty": -1.75}}}}, "precursor_on_the_clean_surfaces": {"TiN(100)": {"cell": "1.16 nm², 104 atoms before the gas, 3×3 k-points and 510 eV", "doubts": ["Some of these results are doubtful; see the notes after them."], "whole_molecule": {"held_by": "1 bond between its Ni and the face's N and 1 bond between its C and the face's Ti", "shortest_distances_Å": {"its Ni to the face's N": 1.82, "its C to the face's Ti": 2.61}, "its_most_stretched_bond": "Ni–C, by 107%", "bader_charge_of_the_bound_molecule_e": -0.89, "binding_energy_eV": {"r²SCAN+rVV10": -1.81, "rev-vdW-DF2": -1.93, "optB88-vdW": -2.13, "spread": "0.32 eV (18%)"}, "vibrations": "calculated"}, "fastest_reaction_by_r²SCAN+rVV10_at_250_C": {"equation": "NiCp₂ → Ni(C₅H₅)* + C₅H₅*", "doubts": ["Some of these results are doubtful; see the notes after them."], "sort": "scission of its Ni–C₅H₅ bond", "lengths_at_its_top_Å": {"Ni–C, parting": 3.18}, "bader_charge_of_the_gas's_atoms_at_its_end_e": -0.87, "reaction_energy_eV": {"r²SCAN+rVV10": -3.02, "rev-vdW-DF2": -3.05, "optB88-vdW": -3.22, "spread": "0.20 eV (7%)"}, "vibrations": "calculated and estimated", "log10_prefactor_per_second_at_250_C": 13.1, "notes_on_the_results": {"doubts": ["A constrained structure stands in for its transition state, so its rate is rough."]}}, "other_reactions": [{"equation": "NiCp₂ → C₁₀H₉Ni* + H*, by C–H scission, with the H going to the face's N", "doubts": ["Some of these results are doubtful; see the notes after them."], "r²SCAN+rVV10": {"reaction_energy_eV": -1.13}, "notes_on_the_results": {"doubts": ["At 250 °C its product mostly falls back.", "Another proposed path, which might be lower, came to nothing in DFT."]}}], "notes_on_the_results": {"doubts": ["The bound molecule has a bond far longer than in the gas (Ni–C, by 107%), so it's only loosely called whole. Its binding, and the barriers that count from it, are those of a molecule that has already opened or partly come apart."]}}, "SiO₂": {"cell": "1.45 nm², 101 atoms before the gas, 1×1 k-points and 540 eV", "whole_molecule": {"held_by": "no bond or hydrogen bond, going by distances", "shortest_distances_Å": {"its C to the face's H": 2.17}, "bader_charge_of_the_bound_molecule_e": 0.06, "binding_energy_eV": {"r²SCAN+rVV10": -0.85, "rev-vdW-DF2": -0.77, "optB88-vdW": -1.04, "HSE06-D3(BJ)": -0.94, "ωB97M-V": -0.88, "spread": "0.27 eV (32%)"}, "vibrations": "calculated", "desorption": {"log10_prefactor_per_second_at_250_C": 16.3, "log10_rate_constant_per_second": {"r²SCAN+rVV10": [7.5, 9.2, 10.3], "rev-vdW-DF2": [8.5, 10.0, 11.0], "optB88-vdW": [5.3, 7.4, 8.8], "HSE06-D3(BJ)": [6.5, 8.4, 9.7], "ωB97M-V": [7.2, 8.9, 10.1], "spread": [3.2, 2.6, 2.2]}}}, "fastest_reaction_by_r²SCAN+rVV10_at_250_C": {"equation": "O–H* + NiCp₂ → O–Ni(C₅H₅)* + CpH", "sort": "exchange of its C₅H₅ with the face's O–H", "lengths_at_its_top_Å": {"O–H, parting": 1.32, "H–C, forming": 1.31, "Ni–O, forming": 1.97}, "reaction_energy_with_the_by_product_in_the_gas_eV": {"r²SCAN+rVV10": 0.47, "rev-vdW-DF2": 0.4, "optB88-vdW": 0.2, "HSE06-D3(BJ)": 0.28, "spread": "0.27 eV (57%)"}, "the_same_with_the_product_settled_to_a_lower_form_which_the_rates_do_not_use_eV": {"r²SCAN+rVV10": 0.27, "rev-vdW-DF2": 0.2, "optB88-vdW": -0.03, "HSE06-D3(BJ)": 0.05, "spread": "0.30 eV (111%)"}, "desorption_barrier_of_the_by_product_eV": {"r²SCAN+rVV10": 0.8, "rev-vdW-DF2": 0.71, "optB88-vdW": 0.88, "HSE06-D3(BJ)": 0.71, "spread": "0.17 eV (21%)"}, "vibrations": "calculated", "log10_prefactor_per_second_at_250_C": 12.4}}}, "co_reactant_on_the_clean_surface": {"TiN(100)": {"cell": "1.16 nm², 104 atoms before the gas, 3×3 k-points and 510 eV", "whole_molecule": {"held_by": "no bond or hydrogen bond, going by distances", "shortest_distances_Å": {"its H to the face's Ti": 2.24}, "bader_charge_of_the_bound_molecule_e": -0.02, "binding_energy_eV": {"r²SCAN+rVV10": -0.18, "rev-vdW-DF2": -0.12, "optB88-vdW": -0.13, "spread": "0.06 eV (33%)"}, "vibrations": "calculated", "desorption": {"log10_rate_constant_per_second": {"r²SCAN+rVV10": ["at once", "at once", "at once"], "rev-vdW-DF2": ["at once", "at once", "at once"], "optB88-vdW": ["at once", "at once", "at once"]}}}, "fastest_reaction_by_r²SCAN+rVV10_at_250_C": {"equation": "H₂ → H* + H*, on the face's metal atoms", "doubts": ["Some of these results are doubtful; see the notes after them."], "sort": "scission of its H–H bond on the face's metal atoms", "lengths_at_its_top_Å": {"H–H, parting": 1.4}, "bader_charge_of_the_gas's_atoms_at_its_end_e": -1.01, "barrier_eV": {"r²SCAN+rVV10": 1.18, "rev-vdW-DF2": 1.27, "optB88-vdW": 1.26, "spread": "0.09 eV (8%)"}, "top_eV": {"r²SCAN+rVV10": 1.01, "rev-vdW-DF2": 1.16, "optB88-vdW": 1.13, "spread": "0.15 eV (15%)"}, "reaction_energy_eV": {"r²SCAN+rVV10": 0.34, "rev-vdW-DF2": 0.64, "optB88-vdW": 0.52, "spread": "0.30 eV (88%)"}, "vibrations": "calculated", "log10_prefactor_per_second_at_250_C": 12.2, "notes_on_the_results": {"doubts": ["By r²SCAN+rVV10 at 250 °C its H could return within a second, so its rate holds only if that H is carried off."]}}, "log10_rate_of_the_fastest_reaction_per_site_per_second": {"r²SCAN+rVV10": [-7.3, -5.1, -3.6], "rev-vdW-DF2": [-9.1, -6.6, -4.8], "optB88-vdW": [-8.8, -6.3, -4.6], "spread": [1.8, 1.5, 1.2]}, "other_reactions": [{"equation": "H₂ → H* + H*, with one H going to the face's N", "r²SCAN+rVV10": {"top_eV": 0.68, "reaction_energy_eV": 0.59}, "notes_on_the_results": {"doubts": ["At 250 °C its product mostly falls back."]}}]}}, "comparison": {"about": "These are calculated steps on ideal slabs, and no forecast of whether or where a film grows, even where the methods agree. A rule that we built on such steps called 22 of 50 published cases of selective deposition rightly (44%), where always saying “no selectivity” gets 25. What follows comes from the same states as the rates above. The precursor's uptake is how often an empty site gains it for at least a second. Where the bound molecule stays that long, every collision is assumed to count, less any that a calculated saddle before that state turns back. Otherwise it's the collisions times the chance of its likeliest reaction that leaves its central atom there. It has a range where a product can fall back or carry that atom off, or where the whole molecule, if it ignored its neighbours, would fill most sites but leaves within a second, as the further step that uses that state up takes a second or no time. Where r²SCAN+rVV10 has a by-product leave within that second, its calculated exit is the further step, and gives no range.", "log10_of_the_precursor's_uptake_on_TiN(100)_over_that_on_SiO₂": {"r²SCAN+rVV10": [6.2, 5.8, 5.4], "rev-vdW-DF2": [7.0, 6.4, 6.0], "optB88-vdW": [3.7, 3.7, 3.7], "spread": [3.3, 2.7, 2.3]}, "at_250_C": "By r²SCAN+rVV10, on TiN(100) the precursor binds by 1.8 eV and stays, and is assumed to be taken up at every collision, which is an upper limit, as any barrier on its way in is left out. On TiN(100) its bound state already has a bond far longer than in the gas, and so is partly reacted. On SiO₂ the precursor is taken up by reacting (O–H* + NiCp₂ → O–Ni(C₅H₅)* + CpH), at about 10^-2 s⁻¹. Its calculated uptake is at least tenfold faster on TiN(100) by all 3 methods. It's over 1 s⁻¹ on both by optB88-vdW."}, "run_times": {"about": "Measured hours of all the calculations that this pair draws on, most of which other records share. A card is a GPU.", "programs": ["dft", "dft", "PET-MAD-S 1.6.0", "simple-dftd3 1.7"], "r²SCAN+rVV10": {"core_hours": 1481.81}, "rev-vdW-DF2": {"core_hours": 37.93}, "optB88-vdW": {"core_hours": 36.34}, "HSE06-D3(BJ)": {"core_hours": 17.85}, "ωB97M-V": {"core_hours": 14.69, "card_hours": 0.01}, "searches, and other runs": {"core_hours": 157.74, "card_hours": 0.07}}}